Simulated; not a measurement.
{"formula": "BaNi9P5", "space_group": "P6_3/mmc", "property": "surface energy and work function", "of": {"face": "(1 0 -1 1)", "terminations": ["Ni, with 2 Ni at 0.18 Å beneath it as cut", "P, with Ni at 0.35 Å beneath it as cut"]}, "method": {"name": "r²SCAN on a slab", "program": "dft", "known_error": "In our r²SCAN tests, work functions were 0.2 eV too low on average and up to 0.7 (37 faces of 16 crystals), and five elements' mean surface energies within 21% of measurement; compounds' are untested."}, "notes": ["The slab has no spin, so any moment that Ni would take up at the face is left out.", "The surface stress is rough: in our test on one face of a metal, it went from 0.8 to 1.9 N/m with the mesh and the thickness.", "The cut breaks 19.0 Ni–P (2.14 to 2.51 Å), 15.2 Ni–Ni (2.51 to 2.54 Å) and 3.8 Ba–P (3.34 Å) bonds per nm², for the two new faces together.", "The slab's two sides differ, so its energy and stress are their means, and any pair of numbers is in the order of the terminations.", "The slab is bare and stoichiometric. A learned potential (PET-OMat) chose its cut and starting positions, from which r²SCAN relaxed it, with its middle held. A reconstruction may have been missed, and no other thickness was tried."], "values": {"mean_surface_energy_J_per_m2": 1.51, "work_function_eV": [4.3, 4.41], "mean_tensile_surface_stress_averaged_over_directions_N_per_m": 0.6, "outer_atoms_move_out_from_slab_middle_A": [{"Ni": -0.46}, {"P": -0.41}]}, "structure": {"cell": {"a": 6.469, "c": 10.806}, "sites": [["Ba", "2a", 0, 0, 0], ["Ni", "6h", 0.2033, 0.4066, 0.25], ["Ni", "12k", 0.4643, 0.9286, 0.6077], ["P", "4f", "1/3", "2/3", 0.0609], ["P", "6h", 0.8245, 0.649, 0.25]], "relaxed_in": "r²SCAN", "starting_structure": "a calculated one from the Materials Project", "slab": {"atoms": 90, "thickness_A": 14.9, "surface_cell": {"a": 6.47, "b": 12.59, "gamma": 75.1}}}, "ground_state": {"method": "r²SCAN", "program": "dft", "energy_above_hull_meV_per_atom": 0, "magnetic_order": "none"}, "notes_on_the_results": {"notes": ["Another cut of this face gives 1.44 J/m², as the mean of its two sides."]}, "run_times": {"this_property": ["The learned potential PET-OMat, first guess at the structure, which DFT may not use (30 atoms): 8 s on 4 vCPUs (AMD EPYC).", "The learned potential PET-OMat, screening and relaxations of candidate slabs, 4 runs: from 65 s (at most 112 atoms, 1 face) to 3.6 min (at most 152 atoms, 8 faces) on 16 vCPUs (Intel Xeon), summing to 7.8 min.", "r²SCAN relaxation in a fixed cell, 7 runs (cell with vacuum): from 32 s (30 atoms, 36 k-points, 4 steps) to 6.9 min (90 atoms, 18 k-points, 5 steps) on 16 vCPUs (Intel Xeon), summing to 22 min.", "r²SCAN single point, 11 runs: from 33 s (30 atoms, 486 k-points) to 14 min (90 atoms, 45 k-points, cell with vacuum) on 16 vCPUs (Intel Xeon), summing to 43 min.", "Together these used 20 vCPU-hours.", "These runs were for 7 cuts of its faces together."]}}